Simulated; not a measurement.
{"formula": "CaIrInGa", "space_group": "C2/m", "property": "electric field gradients and quadrupole couplings", "method": {"name": "r²SCAN", "program": "dft", "known_error": "These runs use's own PAW data, which differ from the ground state's."}, "notes": ["The gradients are for atoms at rest. Vzz is the tensor's principal value of largest size. A coupling is the size of eQVzz/h, for the isotope's tabulated quadrupole moment Q (Stone, IAEA, INDC(NDS)-0833, 2021).", "Spin–orbit coupling is left out, which can move the gradients at and beside Ir and In. In our tests it moved some heavy elements' by next to nothing, and Bi's in Bi₂Se₃ by over half."], "caution": "Some of these results are doubtful; see the notes after them.", "values": {"sites": {"Ca": {"Vzz_1e21_V_per_m2": -3.72, "asymmetry": 0.79, "isotope": "43Ca", "quadrupole_coupling_size_MHz": 3.67, "highest_NQR_line_MHz": 0.733}, "Ir": {"Vzz_1e21_V_per_m2": -9.2, "asymmetry": 0.76, "Vzz_axis": "at 57° to its shortest bond (to Ga)", "isotope": "191Ir", "quadrupole_coupling_size_MHz": 181, "highest_NQR_line_MHz": 99.1}, "In": {"Vzz_1e21_V_per_m2": -8.5, "asymmetry": 0.78, "isotope": "115In", "quadrupole_coupling_size_MHz": 159, "highest_NQR_line_MHz": 25.1}, "Ga": {"Vzz_1e21_V_per_m2": 8.52, "asymmetry": 0.07, "isotope": "69Ga", "quadrupole_coupling_size_MHz": 35.2, "highest_NQR_line_MHz": 17.6}}}, "structure": {"cell": {"a": 10.563, "b": 4.113, "c": 7.696, "beta": 90.84}, "sites": [["Ca", "4i", 0.0631, 0, 0.2743], ["Ir", "4i", 0.2166, 0, 0.7299], ["In", "4i", 0.3545, 0, 0.0467], ["Ga", "4i", 0.3379, 0, 0.444]], "relaxed_in": "r²SCAN", "starting_structure": "a calculated one from the Open Quantum Materials Database"}, "ground_state": {"method": "r²SCAN", "program": "dft", "energy_above_hull_meV_per_atom": 21, "magnetic_order": "none"}, "notes_on_the_results": {"notes": ["By Löwdin's projections in the DFT code, Ir's d orbitals hold 8.24 electrons, and dxy + dx²−y² − (dxz + dyz)/2 − dz² is +0.08, with z along the axis of Vzz. These counts move charge from anions to cations, so they compare only between sites with like neighbours, and to about 0.03 electron. A positive imbalance makes Vzz more positive, but uneven p orbitals, which aren't counted, often outweigh it.", "The gradient at Ir is less sure than the known error says.", "At Ca, In and Ga, a coarser mesh of k-points may change the gradient by up to a quarter, or by 0.04 × 10²¹ V/m² where it is small."]}, "run_times": {"this_property": ["r²SCAN single point with electric field gradients (8 atoms, 2,400 k-points): 68 s on 16 vCPUs (Intel Xeon).", "r²SCAN single point with electric field gradients on a coarser k-mesh as a check (8 atoms, 1,152 k-points): 2.3 min on 4 vCPUs (Intel Xeon).", "r²SCAN single point (8 atoms, 540 k-points): 14 s on 16 vCPUs (AMD EPYC).", "Together these used 31 vCPU-minutes."]}}